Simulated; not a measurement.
{"material": "amorphous Sn₇₇Ga₁₂In₁₁ oxide", "family": "amorphous oxide semiconductors", "design": {"base": "Sn", "second": "In", "second_percent": 11, "third": "Ga", "third_percent": 12, "fourth": null, "fourth_percent": 0}, "nominal_atomic_percent": {"Ga": 4.16, "In": 3.81, "O": 65.34, "Sn": 26.69}, "method": "The learned potential PET-MAD-S 1.6 cooled 6 melts of about 101 atoms (starting temperature 3300 to 3900 K) at 72 to 85 K/ps, with its pressure corrected to DFT's, to 45% of their starting temperature, and then to 300 K in a few ps. r²SCAN+rVV10 then relaxed each glass's atoms and volume at 0 K. Springs kept the hot anions from pairing. So fast a quench leaves more disorder than a real glass has, and the composition may really crystallise or unmix. VASP then calculated the cells in r²SCAN+rVV10 at one k-point, without spin. A cell counts as relaxed if no force is over 0.15 eV/Å. A learned potential proposes how the ions follow a strain or a field, and directions in which it slides are pinned. That can leave one cell's modulus a fifth too high. The moduli are Voigt's averages, an upper bound. Neighbours are counted within 1.32 times the cation's usual distance to its three nearest anions, and their means are over the cations. The mean bond length averages each kind of bond's median. The formation energy is from the elements' crystals and molecules, whose runs had their own cutoff and k-meshes, with no correction. The electrons' responses are plain r²SCAN's. ε∞ is from our DFT code, by perturbation theory on a 3×3×3 mesh, with the cells as VASP had relaxed them. The ions' part of κ is VASP's, with Born charges from a finite field at one k-point. The spectrum is VASP's, of independent electrons on a 3×3×3 mesh, with the empty bands raised by HSE06's shift. Tauc's line is fitted where α is 30,000 to 200,000 per cm, and no gap is given where it ends well below the cells' lowest transitions. The index is at 633 nm, from our DFT code's ε∞, with that spectrum's dispersion.", "check_against_measurements": {"summary": "Against measurements on dense films and bulk glasses of oxides and oxynitrides, this method's mean error, and its root-mean-square error in a change, were: density 1% low and 5% (45 cases); Young's modulus 18% low and 21% (29 cases); index 1% high and 3% (34 cases); dielectric constant κ 3% low and 37% (76 cases); Tauc gap 13% low and 23% (31 cases, and 1 with no value). Over amorphous materials of all sorts, they were 1% high and 2% for 50 bond lengths, and 1% high and 13% for 53 coordination numbers. No formation energy or thermal conductivity was compared. Those cases had ε∞ from VASP's finite field at one k-point, so the index and κ with our DFT code's ε∞ haven't been compared with measurements.", "properties": {"density": {"bar": "met", "least_change_taken_as_resolved": "12%"}, "Young's modulus": {"bar": "missed, with an error in a change of 21% (23% among films), against a bar of 11% and 64% for predicting no change", "least_change_taken_as_resolved": "26%"}, "refractive index": {"bar": "missed, with an error in a change of 4.1% among films, against a bar of 3.5% and 19% for predicting no change", "least_change_taken_as_resolved": "7%"}, "dielectric constant κ": {"bar": "missed, with an error in a change of 37% (45% among films), against a bar of 15% and 90% for predicting no change", "least_change_taken_as_resolved": "57%"}, "mean bond length": {"bar": "missed, with an error in a change of 2.7% among films, against a bar of 2% and 22% for predicting no change", "least_change_taken_as_resolved": "4%"}, "mean coordination number": {"bar": "missed, with an error in a change of 13% (15% among films), against a bar of 10% and 69% for predicting no change", "least_change_taken_as_resolved": "17%"}}}, "density_g_per_cm3": {"mean": 6.474, "standard_error": 0.03, "cells": 6}, "youngs_modulus_gpa": {"mean": 131.438, "standard_error": 4.403, "cells": 6}, "refractive_index": {"mean": 2.124, "standard_error": 0.009, "cells": 4}, "static_dielectric_constant": {"mean": 14.245, "standard_error": 0.508, "cells": 4}, "tauc_gap_ev": {"mean": 2.234, "standard_error": 0.068, "cells": 4}, "mean_coordination": {"mean": 5.752, "standard_error": 0.031, "cells": 6}, "mean_bond_length_angstrom": {"mean": 2.062, "standard_error": 0.002, "cells": 6}, "formation_energy_ev_per_atom": {"mean": -1.767, "standard_error": 0.008, "cells": 6}, "reuss_lower_bound_on_youngs_modulus_gpa": 124.386, "neighbours": {"Ga": {"O": {"number": 4.88, "median_distance_angstrom": 1.908}}, "In": {"O": {"number": 6.0, "median_distance_angstrom": 2.176}}, "O": {"Ga": {"number": 0.308, "median_distance_angstrom": 1.908}, "In": {"number": 0.348, "median_distance_angstrom": 2.176}, "Sn": {"number": 2.394, "median_distance_angstrom": 2.065}}, "Sn": {"O": {"number": 5.852, "median_distance_angstrom": 2.065}}}, "spectrum": {"note": "Near and below the gap it includes the defect states that so fast a quench leaves.", "photon_energy_ev": [1.2, 1.7, 2.2, 2.7, 3.2, 3.7, 4.2, 4.7, 5.2], "epsilon_2": [0.0, 0.032, 0.039, 0.106, 0.344, 0.698, 0.979, 1.221, 1.46]}, "notes_on_the_results": {"remarks": ["HSE06's highest filled and lowest empty levels at Γ, which may be a defect's, lie 2.08, 1.64, 2.23, 2.30 eV apart in the cells. It puts the six levels on each side of the gap 1.12 eV further apart, on average, than r²SCAN does.", "Tauc's line is fitted to the cells' mean r²SCAN spectrum of independent electrons, raised by that much, where α is 30,000 to 200,000 cm⁻¹. α first reaches 10,000 cm⁻¹ at 2.80 eV and 100,000 cm⁻¹ at 4.40 eV, in the mean spectrum without one cell whose r²SCAN gap is under 1 eV and under half of the widest cell's.", "The cells' own indices are 2.117, 2.148, 2.126, 2.105, and those cells' mean density is 6.472 g/cm³."]}, "run_times": ["r²SCAN response to a field in our DFT code, 4 runs (101 atoms): 27 to 46 s each on one H100."]}